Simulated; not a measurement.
{"formula": "TaSeS2", "space_group": "Pnma", "property": "plasma frequency and Fermi velocity", "method": {"name": "r²SCAN", "program": "The DFT code and BoltzTraP2 26.3.1", "known_error": "In our tests on 28 metals, its plasma frequencies missed the measured ones by 13% in the median and were mostly too high, most of all in the magnets Fe and FeSn, at 1.7 and 2.6 times the measured."}, "notes": ["BoltzTraP2 interpolated the bands from 13182 irreducible k-points. The sums over the Fermi surface are at 300 K, without spin–orbit coupling. The plasma frequency is Drude's, unscreened. All electrons are taken to have one mean free path λ, which isn't calculated. Correlations that make electrons heavier are left out."], "caution": "Some of these results are doubtful; see the notes after them.", "values": {"plasma_frequency_eV": 3.36, "rms_fermi_velocity_1e5_m_per_s": 7.64, "resistivity_times_mean_free_path_1e-16_ohm_m2": 36.2, "lowest_plasma_frequency_eV": null, "highest_plasma_frequency_eV": 5.63, "resistivity_times_mean_free_path_along_best_axis_1e-16_ohm_m2": 13.4, "resistivity_times_mean_free_path_along_worst_axis_1e-16_ohm_m2": null}, "structure": {"cell": {"a": 10.714, "b": 3.364, "c": 10.05}, "sites": [["Ta", "4c", 0.0399, 0.25, 0.1748], ["Se", "4c", 0.3412, 0.25, 0.8252], ["S", "4c", 0.1032, 0.25, 0.728], ["S", "4c", 0.3773, 0.25, 0.5134]], "relaxed_in": "r²SCAN", "starting_structure": "a calculated one from the Alexandria database"}, "ground_state": {"method": "r²SCAN", "program": "dft", "energy_above_hull_meV_per_atom": 92, "magnetic_order": "none"}, "notes_on_the_results": {"notes": ["The plasma frequency is 5.63 eV along a, 1.35 along b and 0.63 along c, with a root mean square of 3.36. On their own k-mesh, these sums have 0.17 states per eV and atom at the Fermi level.", "The resistivity times λ is 13.4 × 10⁻¹⁶ Ω m² along a, 152 along b and 678 along c, with a harmonic mean of 36.2.", "The figures for the poorest direction aren't settled, since a plasma frequency differs by 0.10 eV between the two densest k-meshes that were used.", "Its free electrons move almost only along one direction. Such a metal often opens a gap by a Peierls distortion, which needs a larger cell or less symmetry than the relaxation allows."]}, "run_times": {"this_property": ["r²SCAN single point with band energies, 27 runs (16 atoms, 126 k-points): from 6 s (bands at 52 k-points) to 1.7 min (bands at 1,199 k-points) on 16 vCPUs, summing to 17 min.", "BoltzTraP2, band interpolation and Boltzmann transport, 5 runs (16 atoms, 6 bands): from 3 s (52 irreducible k-points) to 21 s (1,778 irreducible k-points) on 4 vCPUs (AMD EPYC), summing to 37 s.", "BoltzTraP2, band interpolation and Boltzmann transport, 2 runs (16 atoms, 6 bands): 88 s (4,707 irreducible k-points) and 11 min (13,182 irreducible k-points) on 32 vCPUs.", "Together these used 11 vCPU-hours."]}}